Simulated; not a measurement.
{"film": "amorphous In–Ga–Zn oxide (In:Ga:Zn = 1:3:6)", "defect": "one added H", "method": "Plane-wave PAW DFT in VASP 6.6.1, with the potentials In_d, Ga_d_GW, Zn, O and H, at 450 eV, in a periodic amorphous cell of about 72 metal atoms, made self-consistent at the one k-point (¼, ¼, ¼). Each run begins with a rough one in PBEsol, which in a charged cell gives a BRMIX warning, as it starts from neutral atoms. Every run is a single point at a structure that r²SCAN relaxed in our DFT code, in a cell that a learned potential had quenched. A defect's structure is a minimum from a search about one site. It needn't be the lowest there, nor its charge the stable one. The cell has one defect for about 100 O, and a uniform background cancels any charge. Its O are matched to the perfect film's by the least movement, which also names any vacant site, and a distance from the defect is from the nearest of that site and its H. r²SCAN and LAK are meta-GGAs, and HSE06 is a screened hybrid. A shift is a core electron's binding energy, as XPS sees it, less its element's mean in the perfect cell. An initial-state shift has no hole, and is that of the depth of r²SCAN's 1s level, for the metals too. A shift with the hole comes from the cost in total energy of taking an electron from one atom's O 1s, In 3d, Ga 2p or Zn 2p shell and out of the cell, while the valence electrons relax, without spin, and the atoms and the other core electrons are held. That cost less the 1s level's depth is set against its mean over eight O, or two atoms of that metal, drawn at random from the perfect cell, and the difference is added to the initial-state shift. A defect's cell is aligned with the perfect one on the levels of the half of the atoms that lie furthest from the defect. The atoms described are any hydroxyl's O, the nearest metal to any H on metal and, where electrons are trapped, the nearby metal or pair of metals whose spheres gain most s electrons in r²SCAN. Beside an H, those must also match the metals that hold the electrons in our DFT code. If that leaves no O or no metal, the most changed one is added, which is that within 4 Å whose 1s level the defect moves most, up or down. In, Ga and Zn count as bonded to O within 2.65, 2.35 and 2.5 Å, and to H within 2.45, 2.2 and 2.25, and H to O within 1.3.", "film's_making": "The film is modelled by 8 cubic, periodic and stoichiometric cells of 154 atoms, with no surface and no hydrogen of their own. A learned potential cooled each from a melt, at 10 K/ps from 1,900 to 700 K, at no pressure. r²SCAN relaxed the cells to zero pressure, though a cube keeps a shear stress of about 1 GPa, and aged them: it put a vacancy (neutral, and +2) or a proton at each O, or a hydride beside each metal atom, relaxed, undid that and relaxed again, and kept any form that was over 0.04 eV lower with no O–O or metal–metal bond. A wider search can still find lower ones. A sputtered or ALD film isn't made so, and its structure may differ.", "known_errors": "An initial-state shift can have the wrong sign beside a defect: in our first 450 or so defects, r²SCAN's hole added 0.4 to 1.0 eV at a hydroxyl, and took 0.3 to 1.0 eV from a metal with trapped electrons, 0.2 ± 0.1 from a hydride's metal and 0.1 ± 0.2 from an O beside a vacancy. Beside a charged defect that was alone, with no free carriers, the shifts would be roughly 0.2 eV higher for each positive charge and lower for each negative one, which can be 100% of them, and that isn't added. The few drawn atoms leave the zero of the shifts with a hole unsure by about 0.04 eV, or 8% of a shift of 0.5 eV. In five defects' cells, a cutoff of 600 eV or four k-points moved r²SCAN's shifts by at most 0.01 eV, or 2% of their mean size. Between gases, such shifts were within about 5% of those of PySCF with all electrons, though each metal had only two or three gases. No larger cell was tried, and no second code has repeated a film.", "lab_check": "Against hydroxyls' measured O 1s shifts in eight crystalline hydroxides and oxyhydroxides, r²SCAN's were 14% (0.16 eV) off on average, mostly too small, which passes our bar of 25%. LAK's and HSE06's were 12% off. In amorphous InGaZnO₄, ZnGa₂O₄ and ZnAl₂O₄, seven separations of O 1s from a metal's line, less the same in that metal's own oxide, were 92% (0.23 eV) off in r²SCAN, which misses that bar, though the sources themselves scatter by 0.1 to 0.3 eV. The shifts of metal–metal bonds in GaSe and InSe had the right sign and were 33% too small, but are too few for a test. No shift at a vacancy or a hydride was checked.", "series": "XPS shifts: added H atoms in amorphous In–Ga–Zn oxide (In:Ga:Zn = 1:3:6)", "cell": {"name": "cell 6, site 124", "atoms_with_no_defect": "In7 Ga21 Zn42 O84", "side_Å": 12.43, "film's_density_g/cm³": 5.44}, "charge": "+1", "hydrogen_is": "a hydroxyl", "atoms_within_4_Å_of_the_defect_or_described_below,_by_their_numbers_in_this_cell,_xyz_in_Å": "H 154: 0.00 0.00 0.00; O 124: 0.27 0.90 -0.40; O 149: -0.27 -1.37 0.61; Ga 7: 1.99 0.29 -0.81; Zn 31: -1.53 1.69 -0.40; Zn 49: -1.31 -0.33 1.91; O 74: -2.46 0.14 0.43; O 116: 1.98 -1.51 -0.84; Zn 51: -2.16 -1.66 -0.26; Zn 40: 0.31 -2.51 -1.30; Ga 22: 1.15 -2.27 1.38; O 139: -0.26 0.92 2.88; O 148: -1.55 -1.96 -2.14; O 99: 3.10 0.98 0.50; Ga 14: -0.38 2.68 2.29; O 77: -1.66 3.05 1.02; O 121: 2.46 -1.40 2.28; O 114: 2.57 0.93 -2.40; Zn 46: 2.48 2.83 0.67; Zn 41: 3.04 0.40 2.38; O 144: 0.96 -3.77 0.32; O 133: -2.55 2.30 -1.89", "about_this_form": ["A wider search in r²SCAN has since found a lower form at this site and charge.", "The film doesn't go back once this defect is undone, so its changes include a lasting rearrangement."], "atoms": [{"line": "O 1s of atom 124", "is": "a hydroxyl's O", "neighbours_(and_how_many_O_each_metal_has)": "Ga at 1.86 Å (4 O), Zn at 1.97 Å (4 O); H at 1.018 Å", "from_the_defect_Å": 1.02, "in_the_perfect_film": "Ga at 1.82 Å (4 O), Zn at 1.91 Å (4 O), Zn at 1.97 Å (4 O)", "moved_from_there_Å": 0.9, "initial-state_shift_in_r²SCAN_eV": 0.52, "of_which_the_change_from_the_perfect_film_eV": 1.07, "shift_with_the_hole_eV": {"r²SCAN": 1.15, "LAK": 1.29, "HSE06": 1.18}}, {"line": "Ga 2p of atom 7", "is": "the most changed metal within 4 Å", "neighbours": "O at 1.80, 1.81, 1.85 and 1.86 Å; nearest metal Zn at 2.97 Å", "from_the_defect_Å": 2.17, "in_the_perfect_film": "O at 1.82, 1.82, 1.85 and 1.91 Å; nearest metal Ga at 3.00 Å", "moved_from_there_Å": 0.39, "initial-state_shift_in_r²SCAN_eV": 0.0, "of_which_the_change_from_the_perfect_film_eV": 0.6, "shift_with_the_hole_eV": {"r²SCAN": 0.06, "LAK": 0.04, "HSE06": 0.08}}], "other_atoms_within_4_Å": {"columns": "the atom (and its neighbours), its distance from the defect in Å, its initial-state shift in r²SCAN, and the change in that from the perfect film, in eV", "rows": ["O 149 (GaZn3) 1.53 -0.12 0.15", "Zn 31 (4 O) 2.32 -0.04 0.22", "Zn 49 (4 O) 2.34 0.28 -0.07", "O 74 (Zn4) 2.51 -0.04 0.05", "O 116 (GaZn2) 2.63 0.00 0.44", "Zn 51 (4 O) 2.73 0.37 0.08", "Zn 40 (5 O) 2.85 0.46 0.19", "Ga 22 (4 O) 2.89 0.21 0.13", "O 139 (Ga2Zn, was Ga2Zn2) 3.04 0.61 -0.44", "O 148 (GaZn3) 3.29 0.46 0.01", "O 99 (InGaZn2, was GaZn2) 3.29 0.43 0.78", "Ga 14 (4 O) 3.55 0.20 -0.14", "O 77 (InGaZn) 3.62 0.20 -0.05", "O 121 (GaZn2) 3.63 0.29 0.16", "O 114 (Ga2Zn) 3.64 0.18 0.57", "Zn 46 (4 O) 3.82 0.12 0.36", "Zn 41 (4 O) 3.88 0.72 0.29", "O 144 (InGa2Zn) 3.91 -0.10 -0.08", "O 133 (Zn4) 3.92 0.15 0.15"]}, "initial-state_shifts_in_r²SCAN_of_the_cell's_83_O_other_than_a_hydroxyl's": {"mean_change_from_the_perfect_film_of_the_11_within_4_Å_eV": 0.16, "greatest_eV": {"here": 0.84, "at_the_same_sites_in_the_perfect_film": 1.05}, "number_over_+0.8_eV": {"here": 1, "at_the_same_sites_in_the_perfect_film": 3}}, "rough_addition_to_the_shifts_beside_the_defect_if_it_were_alone,_with_no_background_or_free_carriers,_as_a_point_charge_in_the_film's_calculated_static_permittivity_eV": 0.23, "mean_seconds_for_one_hole_on_16_vCPUs,_with_the_last_two_starting_from_r²SCAN's_orbitals": {"the start in PBEsol": 190, "r²SCAN": 278, "LAK": 329, "HSE06": 2264}, "run_times": ["r²SCAN ground state, with core levels and field gradients, in VASP, 2 runs (154 to 155 atoms): 383 to 434 s each on 16 vCPUs (AMD EPYC, Intel Xeon).", "single points with a core hole in r²SCAN, then LAK, then HSE06, in VASP, 2 runs (155 atoms): 2,407 to 3,721 s each on 16 vCPUs (AMD EPYC, Intel Xeon).", "LAK ground state, with core levels and field gradients, in VASP (155 atoms): 630 s on 16 vCPUs (AMD EPYC).", "HSE06 ground state, with core levels and field gradients, in VASP (155 atoms): 2,499 s on 16 vCPUs (AMD EPYC)."]}